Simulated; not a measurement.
{"formula": "Ba2(BO3)Br", "space_group": "P-3m1", "property": "point defect", "of": {"defect": "Br on O's site"}, "method": {"name": "HSE06 supercell at one k-point, with the atoms held where r²SCAN left them after a search in PBEsol, and corrected for its size", "program": "VASP 6.6.1, with our DFT code for the band gap and the permittivities, and pydefect 0.10.1 for the correction"}, "notes": ["Charges from +1 to −1 were calculated, in a supercell of 56 atoms whose images lie 11.1 Å apart. There, at one mean-value k-point, away from Γ, VASP relaxed 13 defect structures with PBEsol, and then, with r²SCAN, the best at each charge that the defect held. A relaxation stops, often at its first step in the second functional, once it is predicted to gain under 4 meV more in the first or 8 meV in the second, and that gain is counted. One that runs out of steps may have up to 50 meV left. The size correction (after Kumagai and Oba) uses a static permittivity of 7.5 to 9.5 by axis.", "The remaining notes are on the crystal's structure and ground state.", "The gap in r²SCAN is typically 20 to 30% too narrow, by our tests."], "caution": "Some of these results are doubtful; see the notes after them.", "structure": {"cell": {"a": 5.527, "c": 11.089}, "sites": [["Ba", "2d", "1/3", "2/3", 0.0733], ["Ba", "2d", "1/3", "2/3", 0.7019], ["B", "2c", 0, 0, 0.1322], ["O", "6i", 0.1449, 0.8551, 0.8681], ["Br", "2d", "1/3", "2/3", 0.3874]], "relaxed_in": "r²SCAN", "starting_structure": "a calculated one from the Open Quantum Materials Database"}, "values": {"host_band_gap_eV": 4.89, "stable_charges": [1, 0, -1], "transition_levels": [{"charges": "+1/0", "above_valence_band_eV": 3.03, "below_conduction_band_eV": 1.86}, {"charges": "0/-1", "above_valence_band_eV": 3.47, "below_conduction_band_eV": 1.41}]}, "ground_state": {"method": "r²SCAN", "program": "our DFT code", "energy_above_hull_meV_per_atom": 0, "magnetic_order": "none"}, "notes_on_the_results": {"notes": ["VASP then ran HSE06 on three of the defect's structures and on the perfect cell, with the atoms held. Those are the states that were stable in r²SCAN or might become so, and the hybrid hasn't tested any other charge. The valence-band top is the perfect cell's highest level, moved by r²SCAN's step from its k-point to the true top, and the gap of 4.9 eV is HSE06's by our DFT code.", "As the Fermi level rises through the gap, the defect's charge goes from +1 to 0, then −1. (+1/0) lies 3.03 eV above the valence-band top and 1.86 eV below the conduction-band bottom. (0/−1) lies 3.47 eV above the valence-band top and 1.41 eV below the conduction-band bottom.", "Counting from the valence-band top, the study from r²SCAN's energies, in the same gap, has (+1/0) at 2.85 eV; (0/−1) at 3.50 eV.", "At a charge of +1, it has 1 B at 2.49 Å and 3 Ba at 3.33 to 3.35 Å, where O had 1 B at 1.39 Å and 1 Ba at 2.58 Å, and lies 3.1 Å off the site. At a charge of 0, with one unpaired electron and 77% of the atoms' spin on one B and two O, it has 6 Br at 3.56 to 3.66 Å, 6 Ba at 3.63 to 3.88 Å, 2 B at 4.00 to 4.13 Å and 3 O at 4.24 Å, where O had 2 B at 1.39 to 3.24 Å, 1 Ba at 2.58 Å and 3 O at 3.24 to 4.03 Å, and lies 4.4 Å off the site. At a charge of −1, it has 6 Br at 3.55 to 3.67 Å, 6 Ba at 3.65 to 3.86 Å, 2 B at 3.93 to 4.18 Å and 3 O at 4.17 Å, where O had 2 B at 1.39 to 3.24 Å, 1 Ba at 2.58 Å and 3 O at 3.24 to 4.03 Å, and lies 4.5 Å off the site.", "At a charge of +1, 0 and −1 it has moved so far that it is really an interstitial beside a vacancy. Only the nearest neighbours are listed, so longer bonds may be left out.", "HSE06 often makes so wide a gap too narrow, by a few tenths of an eV or, in the widest, by over 2 eV, so levels may lie further from one edge or both than is given, and one just inside the true gap may be missed."], "on_the_method": {"known_error": "This sort of defect wasn't checked systematically, but donors' levels deeper than 0.1 eV were 0.3 eV from measured ones on average, and anion vacancies' 0.5 eV."}}, "run_times": {"this_property": ["Our DFT code, r²SCAN single point (14 atoms, 36 k-points): 6 s on 4 vCPUs (Intel Xeon).", "Our DFT code, HSE06 single point with band energies (14 atoms, 36 k-points, bands at 1 k-point): 27 s on 16 vCPUs (Intel Xeon).", "Our DFT code, r²SCAN single point with band energies (14 atoms, 81 k-points, bands at 4 k-points): 6 s on 4 vCPUs (Intel Xeon).", "Our DFT code, r²SCAN DFPT Γ-point phonons, permittivity and Born charges with their ground state (14 atoms, 36 k-points, further k-points of its own for the field's response): 22 s on 16 vCPUs (AMD EPYC).", "pydefect, finite-size charge corrections, 15 runs: 2 to 3 s each on 4 vCPUs, summing to 33 s.", "Its runs, timed or not, include those on the perfect crystal, and the semilocal search for the defect's structures."]}}